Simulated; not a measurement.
{"fragment": "SiH3Cl", "formula": "SiH3Cl", "covered_by": "CO*, 10 in the cell, or 8.6 a nm²", "face": "NiSi(111)", "about": "Part of a network of reactions for the thermal atomic layer deposition of NiSi on itself. The slab was cut from the crystal at rev-vdW-DF2's lattice (a = 5.156, b = 3.364, c = 5.600 Å), and is 8.2 Å thick, with its lowest 57% of atoms held and Ni and Si outermost. In rev-vdW-DF2 it had the lowest surface energy, by only 1 to 3%, of 39 endings of 9 low-index faces that aren't polar, each in its smallest cell, at chemical potentials midway between those of the film's equilibria with its two neighbouring solids. In rev-vdW-DF2's tests of this slab with Cl, CO and an adatom, a finer k-mesh than the energies' moved an energy of adsorption by up to 0.01 eV (0.8%), a wider cell (where the site was the same) by 0.009 eV (0.7%), and more held layers by 0.03 eV (2.3%), where the percentages are of those energies' mean size.", "method": "Plane-wave PAW DFT in our DFT code. rev-vdW-DF2 made the structures and vibrations, from starts that learned potentials proposed, and r²SCAN+rVV10, optB88-vdW and RPBE are single points on those structures. optB88-vdW is close kin to rev-vdW-DF2, so their agreement shows little. RPBE has no dispersion, so it binds large fragments too weakly, to the slab and to each other. A star marks what is adsorbed. Energies are electronic, with no zero-point energy unless they say so. PET-MAD ran with D3 dispersion. The slab is Ni42Si48, with its lowest 51 atoms held, in a cell of 1.16 nm² by 27.5 Å, with a dipole correction. Its k-mesh is 2×2 shifted for structures and 3×3 shifted for energies, which are extrapolated from a Gaussian smearing of 0.2 eV. Each energy had a search for lower electronic states. rev-vdW-DF2's also tested for a magnet, and the other methods have spin only where it found one. In a bond or a structure the slab's atoms are marked (s) and the layer's (l), and z is from the slab's highest atom under the layer alone. Atoms count as bonded within 1.22 times the sum of their covalent radii plus 0.1 Å, and hollows of different stacking aren't told apart. Wavenumbers are with the slab held still, so by the reduced mass the stretch of a bond to one of its atoms is too low, by up to about half where that atom is much the lighter. The layer is held still too, so the stretch of a heavy atom's bond to one of its light atoms can be several times too low. The layer's copies are spectators, and whatever the equation names is added to them. Every structure has that same count, which stay whole on the slab but are arranged anew, and its energy is taken against the layer alone, as its own search arranged it, which needn't be the lowest way. What is added can squeeze the spectators into the rest of a small cell, which can cost more than on a wide face at this coverage. Only a metal atom that is added, bare or in a complex, may bond to spectators, and not if one of its ligands is their like. Any other bond to one counts as another species, and so as another step. Whether such a layer would form, or last at a process's temperature, isn't tested here.", "the_layer_alone_in_rev-vdW-DF2": {"copies_by_their_bonds": {"C to 1 Ni": 6, "C to 2 Si": 2, "C to 1 Ni and 3 Si; O to 1 Si": 2}, "it_rebuilds_the_face": "It moves atoms of the slab by up to about 0.8 Å."}, "known_errors": ["Against 9 binding energies of H, O and small molecules on Ru, Rh and Ir, derived from measurements, the mean absolute error was 0.33 eV (29% of the mean size) in rev-vdW-DF2, 0.49 (43%) in r²SCAN+rVV10, 0.33 (29%) in optB88-vdW and 0.29 (25%) in RPBE. In rev-vdW-DF2, all of them were too strong. RPBE's error is mostly that of NH₃ and two alkanes, which it binds too weakly or not at all. In rev-vdW-DF2, 7 differences between them of over 0.2 eV (0.61 on average) were 25% off, and 100% had the right sign. So rev-vdW-DF2 missed our pass mark (0.2 eV and 25%, with differences under 50% off and 85% right in sign). Trends between faces are barely tested. No measured case had a halogen, a precursor or a large ligand, or was on Mo or a compound.", "That check is of clean faces. Among spectators only two values were checked, water's binding among O on Ru and CO's barrier to burning among O on Rh (with 0.44 of a layer, against the measured 0.5), and the mean absolute error was 0.18 eV (20% of the mean size) in rev-vdW-DF2, 0.33 (37%) in r²SCAN+rVV10, 0.18 (21%) in optB88-vdW and 0.27 (30%) in RPBE. These are too few for a pass.", "A lower arrangement may exist. A fragment that is no step's reactant has seldom had such a start.", "Of 161 random states and tops on covered faces, a search twice as long from another seed found one lower by over 0.1 eV for 29 (18%), by 1.12 eV at most, and only a higher one for 25. It found one for 1 of the 2 that had none.", "In 14 random cases with no spin in the narrower cells, VASP's r²SCAN+rVV10 gave the saddles' heights over their two ends within 0.008 eV of this program's on average (1.0% of their mean size), and 0.04 eV at worst."], "search": "The learned potential PET-MAD relaxed 112 starts, and then 64 changes to the lowest. The starts brought the free molecule down onto the layer or into a hole in it, or took its poses from the clean face, so a lower form may lie behind a barrier. Some were set aside, as two spectators came within bonding distance (4 starts); it bonded to a spectator (1 start). Another learned potential relaxed the lowest again. DFT relaxed 5 of the proposed structures.", "reaction": "SiH3Cl(g) → SiH3Cl*", "its_energy_eV": {"covered": {"rev-vdW-DF2": -0.4, "r²SCAN+rVV10": -0.43, "optB88-vdW": -0.53, "RPBE": 0.39, "range": "0.92 eV, 210% of their mean size (0.13 eV without RPBE)", "signs": "differ, but only by RPBE's"}, "clean": {"rev-vdW-DF2": -0.35, "r²SCAN+rVV10": -0.37, "optB88-vdW": -0.41, "RPBE": 0.18}}, "rise_from_the_clean_face_eV": {"rev-vdW-DF2": -0.05, "r²SCAN+rVV10": -0.06, "optB88-vdW": -0.12, "RPBE": 0.21, "range": "0.33 eV, 300% of their mean size (0.07 eV without RPBE)", "signs": "differ, but only by RPBE's"}, "in_rev-vdW-DF2": {"bonded": "it lies clear of the slab", "bonded_on_the_clean_face": "no bond to the slab", "bonds_to_the_slab_Å": "none, and the nearest contact is 3.67 Å", "own_bonds_Å": {"Si1–H2": 1.48, "Si1–H3": 1.48, "Si1–H4": 1.48, "Si1–Cl5": 2.09}, "bader_charge_e": 0.03, "bader_charges_e": {"Si1": 2.69, "H2": -0.63, "H3": -0.63, "H4": -0.64, "Cl5": -0.75}, "work_function_eV": {"the_layer_alone": 5.61, "with_it": 5.3}, "wavenumbers_cm-1": "41 53 64 69 97 151 497 630 635 907 916 924 2196 2215 2232", "to_the_nearest_spectators_Å": ["H3–O(l) 2.73", "H2–O(l) 2.79", "Cl5–C(l) 3.34"], "structure_Å": "Si1 0.00 0.00 3.86; H2 1.25 -0.77 3.66; H3 -1.18 -0.73 3.35; H4 -0.18 0.39 5.28; Cl5 0.17 1.77 2.76; O(l) -3.48 -2.10 2.76; O(l) 3.31 -2.02 2.25; C(l) 3.30 1.28 1.67"}, "notes_on_the_results": {"doubts": ["SiH3Cl*, with the layer, moves an atom of the slab by about 0.89 Å, so it doesn't simply lie on the face as that was cut."]}, "run_times": ["a search for a fragment's layers with the learned potential PET-MAD (132 atoms): 4,384 s on 16 vCPUs (AMD EPYC).", "anneals by molecular dynamics, and relaxations with a learned potential, and not DFT (110 atoms): 133 s on one shared H100.", "relaxations with a learned potential, and not DFT, 2 runs (110 to 115 atoms): 2 to 3 s each on one shared H100.", "rev-vdW-DF2 relaxation of a slab in our DFT code, 9 runs (110 to 115 atoms): 96 to 681 s each on 16 vCPUs (AMD EPYC, Intel Xeon).", "rev-vdW-DF2 single point on a slab in our DFT code, with a search for lower electronic states, 4 runs (110 to 115 atoms): 45 to 777 s each on 16 vCPUs (AMD EPYC, Intel Xeon).", "a search for a fragment's poses with the learned potential PET-MAD (95 atoms): 294 s on 16 vCPUs (AMD EPYC).", "a search for a fragment's poses among spectators with the learned potential PET-MAD (115 atoms): 915 s on 16 vCPUs (Intel Xeon).", "r²SCAN+rVV10 single point on a slab in our DFT code, with a search for lower electronic states, 2 runs (110 to 115 atoms): 164 to 196 s each on 16 vCPUs (AMD EPYC).", "optB88-vdW single point on a slab in our DFT code, with a search for lower electronic states, 2 runs (110 to 115 atoms): 94 to 102 s each on 16 vCPUs (AMD EPYC).", "RPBE single point on a slab in our DFT code, with a search for lower electronic states, 2 runs (110 to 115 atoms): 96 to 136 s each on 16 vCPUs (Intel Xeon).", "rev-vdW-DF2 force constants of an adsorbate by finite differences in our DFT code (115 atoms): 439 s on 16 vCPUs (AMD EPYC)."]}